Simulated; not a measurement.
{"series": "Core levels after adsorption of SiMe3(NHSiMe3) on amorphous SiO₂", "what_changes": "how the surface is ended", "about": "These values are gathered from the members' own records, and the series may have further members that aren't given here. A pair of members is compared in the methods that have both. The methods disagree on it if two put it in opposite orders, each by more than any stated margin, and it's otherwise too close to tell if one is within that margin. Signs are counted likewise. A percentage is null where the mean size is within the margin. Agreement between methods doesn't show that they're right.", "quantities": [{"quantity": "Si 2p3/2 binding energy from the clean face's vacuum level, in eV", "methods_and_checks": ["Plane-wave PAW DFT in VASP 6.6.1, as the difference of total energies with and without a core hole, corrected on a surface for the hole's periodic images. Each functional takes the same structure, which r²SCAN+rVV10 in our DFT code relaxed, mostly from a learned potential's proposal. Each element's binding energies are tied to one measured line, so the functionals' agreement on their size shows little, and it's their changes between members that test them. The runs have a frozen core, and on our test molecules r²SCAN's 2p shifts of Al, Si, P and S were on average 6 to 7% larger than all-electron PySCF's, by up to 0.6 eV, and some metals' were off by as large a share or more. A small shift whose initial- and final-state parts nearly cancel can be off by a larger one. A member with unlike atoms of an element gives the sort that its note names. Unless the quantity names an element, that atom can be of another element from one member to the next, as the one that binds comes first. Outside metals each face has its own zero, its vacuum level, so a change of binding energy between faces includes that of their potentials, and spectra wouldn't show it as it stands. Members can differ in their site and coverage, and their own records have the known errors."], "members": [{"member": "amorphous SiO₂ with 4.1 OH per nm²", "note": "2p3/2 of Si in SiMe3(NHSiMe3) (which has no bond to the surface), bonded to N and 3 C; its sort is unchecked against measurements", "r²SCAN": 105.78, "HSE06": 105.79, "PBEsol": 105.72}, {"member": "dried amorphous SiO₂, with strained, exposed Si and 1.4 free OH per nm²", "note": "2p3/2 of Si in SiMe3(NHSiMe3), bonded to 3 C and N; its sort is unchecked against measurements", "r²SCAN": 107.14, "HSE06": 107.19, "PBEsol": 107.07}], "agreement": {"margin": 0.1, "all methods": {"on_each_member's_sign": {"agree": 2, "disagree": 0}, "on_each_pair's_order": {"agree": 1, "disagree": 0}}, "HSE06 against r²SCAN": {"on_each_member's_sign": {"agree": 2, "disagree": 0}, "on_each_pair's_order": {"agree": 1, "disagree": 0}, "mean_difference": 0.03, "mean_absolute_difference_as_percent_of_the_mean_size": 0.0, "mean_absolute_difference_in_changes_between_members_as_percent_of_their_mean_size": 2.9}, "PBEsol against r²SCAN": {"on_each_member's_sign": {"agree": 2, "disagree": 0}, "on_each_pair's_order": {"agree": 1, "disagree": 0}, "mean_difference": -0.065, "mean_absolute_difference_as_percent_of_the_mean_size": 0.1, "mean_absolute_difference_in_changes_between_members_as_percent_of_their_mean_size": 0.7}}}, {"quantity": "shift from free SiMe3(NHSiMe3)'s Si bonded to N and 3 C, in eV", "methods_and_checks": ["Plane-wave PAW DFT in VASP 6.6.1, as the difference of total energies with and without a core hole, corrected on a surface for the hole's periodic images. Each functional takes the same structure, which r²SCAN+rVV10 in our DFT code relaxed, mostly from a learned potential's proposal. Each element's binding energies are tied to one measured line, so the functionals' agreement on their size shows little, and it's their changes between members that test them. The runs have a frozen core, and on our test molecules r²SCAN's 2p shifts of Al, Si, P and S were on average 6 to 7% larger than all-electron PySCF's, by up to 0.6 eV, and some metals' were off by as large a share or more. A small shift whose initial- and final-state parts nearly cancel can be off by a larger one. A member with unlike atoms of an element gives the sort that its note names. Unless the quantity names an element, that atom can be of another element from one member to the next, as the one that binds comes first. Outside metals each face has its own zero, its vacuum level, so a change of binding energy between faces includes that of their potentials, and spectra wouldn't show it as it stands. Members can differ in their site and coverage, and their own records have the known errors."], "members": [{"member": "amorphous SiO₂ with 4.1 OH per nm²", "note": "2p3/2 of Si in SiMe3(NHSiMe3) (which has no bond to the surface), bonded to N and 3 C; counted from free SiMe3(NHSiMe3)'s Si bonded to N and 3 C; its sort is unchecked against measurements", "r²SCAN": -0.11, "HSE06": -0.12, "PBEsol": -0.16}, {"member": "dried amorphous SiO₂, with strained, exposed Si and 1.4 free OH per nm²", "note": "2p3/2 of Si in SiMe3(NHSiMe3), bonded to 3 C and N; counted from free SiMe3(NHSiMe3)'s Si bonded to N and 3 C; its sort is unchecked against measurements", "r²SCAN": 1.25, "HSE06": 1.28, "PBEsol": 1.18}], "agreement": {"margin": 0.1, "all methods": {"on_each_member's_sign": {"agree": 2, "disagree": 0}, "on_each_pair's_order": {"agree": 1, "disagree": 0}}, "HSE06 against r²SCAN": {"on_each_member's_sign": {"agree": 2, "disagree": 0}, "on_each_pair's_order": {"agree": 1, "disagree": 0}, "mean_difference": 0.01, "mean_absolute_difference_as_percent_of_the_mean_size": 2.9, "mean_absolute_difference_in_changes_between_members_as_percent_of_their_mean_size": 2.9}, "PBEsol against r²SCAN": {"on_each_member's_sign": {"agree": 2, "disagree": 0}, "on_each_pair's_order": {"agree": 1, "disagree": 0}, "mean_difference": -0.06, "mean_absolute_difference_as_percent_of_the_mean_size": 8.8, "mean_absolute_difference_in_changes_between_members_as_percent_of_their_mean_size": 1.5}}}, {"quantity": "N 1s binding energy from the clean face's vacuum level, in eV", "methods_and_checks": ["Plane-wave PAW DFT in VASP 6.6.1, as the difference of total energies with and without a core hole, corrected on a surface for the hole's periodic images. Each functional takes the same structure, which r²SCAN+rVV10 in our DFT code relaxed, mostly from a learned potential's proposal. Each element's binding energies are tied to one measured line, so the functionals' agreement on their size shows little, and it's their changes between members that test them. The runs have a frozen core, and on our test molecules r²SCAN's 2p shifts of Al, Si, P and S were on average 6 to 7% larger than all-electron PySCF's, by up to 0.6 eV, and some metals' were off by as large a share or more. A small shift whose initial- and final-state parts nearly cancel can be off by a larger one. A member with unlike atoms of an element gives the sort that its note names. Unless the quantity names an element, that atom can be of another element from one member to the next, as the one that binds comes first. Outside metals each face has its own zero, its vacuum level, so a change of binding energy between faces includes that of their potentials, and spectra wouldn't show it as it stands. Members can differ in their site and coverage, and their own records have the known errors."], "members": [{"member": "amorphous SiO₂ with 4.1 OH per nm²", "note": "1s of N in SiMe3(NHSiMe3) (which has no bond to the surface), bonded to H and 2 Si; its sort is unchecked against measurements", "r²SCAN": 403.47, "HSE06": 403.47, "PBEsol": 403.52}, {"member": "dried amorphous SiO₂, with strained, exposed Si and 1.4 free OH per nm²", "note": "1s of N in SiMe3(NHSiMe3), bonded to H and 2 Si, and to Si of the surface; its sort is unchecked against measurements", "r²SCAN": 405.33, "HSE06": 405.41, "PBEsol": 405.33}], "agreement": {"margin": 0.1, "all methods": {"on_each_member's_sign": {"agree": 2, "disagree": 0}, "on_each_pair's_order": {"agree": 1, "disagree": 0}}, "HSE06 against r²SCAN": {"on_each_member's_sign": {"agree": 2, "disagree": 0}, "on_each_pair's_order": {"agree": 1, "disagree": 0}, "mean_difference": 0.04, "mean_absolute_difference_as_percent_of_the_mean_size": 0.0, "mean_absolute_difference_in_changes_between_members_as_percent_of_their_mean_size": 4.3}, "PBEsol against r²SCAN": {"on_each_member's_sign": {"agree": 2, "disagree": 0}, "on_each_pair's_order": {"agree": 1, "disagree": 0}, "mean_difference": 0.025, "mean_absolute_difference_as_percent_of_the_mean_size": 0.0, "mean_absolute_difference_in_changes_between_members_as_percent_of_their_mean_size": 2.7}}}, {"quantity": "shift from free SiMe3(NHSiMe3)'s N bonded to H and 2 Si, in eV", "methods_and_checks": ["Plane-wave PAW DFT in VASP 6.6.1, as the difference of total energies with and without a core hole, corrected on a surface for the hole's periodic images. Each functional takes the same structure, which r²SCAN+rVV10 in our DFT code relaxed, mostly from a learned potential's proposal. Each element's binding energies are tied to one measured line, so the functionals' agreement on their size shows little, and it's their changes between members that test them. The runs have a frozen core, and on our test molecules r²SCAN's 2p shifts of Al, Si, P and S were on average 6 to 7% larger than all-electron PySCF's, by up to 0.6 eV, and some metals' were off by as large a share or more. A small shift whose initial- and final-state parts nearly cancel can be off by a larger one. A member with unlike atoms of an element gives the sort that its note names. Unless the quantity names an element, that atom can be of another element from one member to the next, as the one that binds comes first. Outside metals each face has its own zero, its vacuum level, so a change of binding energy between faces includes that of their potentials, and spectra wouldn't show it as it stands. Members can differ in their site and coverage, and their own records have the known errors."], "members": [{"member": "amorphous SiO₂ with 4.1 OH per nm²", "note": "1s of N in SiMe3(NHSiMe3) (which has no bond to the surface), bonded to H and 2 Si; counted from free SiMe3(NHSiMe3)'s N bonded to H and 2 Si; its sort is unchecked against measurements", "r²SCAN": 0.36, "HSE06": 0.35, "PBEsol": 0.33}, {"member": "dried amorphous SiO₂, with strained, exposed Si and 1.4 free OH per nm²", "note": "1s of N in SiMe3(NHSiMe3), bonded to H and 2 Si, and to Si of the surface; counted from free SiMe3(NHSiMe3)'s N bonded to H and 2 Si; its sort is unchecked against measurements", "r²SCAN": 2.22, "HSE06": 2.29, "PBEsol": 2.13}], "agreement": {"margin": 0.1, "all methods": {"on_each_member's_sign": {"agree": 2, "disagree": 0}, "on_each_pair's_order": {"agree": 1, "disagree": 0}}, "HSE06 against r²SCAN": {"on_each_member's_sign": {"agree": 2, "disagree": 0}, "on_each_pair's_order": {"agree": 1, "disagree": 0}, "mean_difference": 0.03, "mean_absolute_difference_as_percent_of_the_mean_size": 3.1, "mean_absolute_difference_in_changes_between_members_as_percent_of_their_mean_size": 4.3}, "PBEsol against r²SCAN": {"on_each_member's_sign": {"agree": 2, "disagree": 0}, "on_each_pair's_order": {"agree": 1, "disagree": 0}, "mean_difference": -0.06, "mean_absolute_difference_as_percent_of_the_mean_size": 4.7, "mean_absolute_difference_in_changes_between_members_as_percent_of_their_mean_size": 3.2}}}, {"quantity": "C 1s binding energy from the clean face's vacuum level, in eV", "methods_and_checks": ["Plane-wave PAW DFT in VASP 6.6.1, as the difference of total energies with and without a core hole, corrected on a surface for the hole's periodic images. Each functional takes the same structure, which r²SCAN+rVV10 in our DFT code relaxed, mostly from a learned potential's proposal. Each element's binding energies are tied to one measured line, so the functionals' agreement on their size shows little, and it's their changes between members that test them. The runs have a frozen core, and on our test molecules r²SCAN's 2p shifts of Al, Si, P and S were on average 6 to 7% larger than all-electron PySCF's, by up to 0.6 eV, and some metals' were off by as large a share or more. A small shift whose initial- and final-state parts nearly cancel can be off by a larger one. A member with unlike atoms of an element gives the sort that its note names. Unless the quantity names an element, that atom can be of another element from one member to the next, as the one that binds comes first. Outside metals each face has its own zero, its vacuum level, so a change of binding energy between faces includes that of their potentials, and spectra wouldn't show it as it stands. Members can differ in their site and coverage, and their own records have the known errors."], "members": [{"member": "amorphous SiO₂ with 4.1 OH per nm²", "note": "1s of C in SiMe3(NHSiMe3) (which has no bond to the surface), bonded to 3 H and Si; its sort is unchecked against measurements", "r²SCAN": 289.25, "HSE06": 289.26, "PBEsol": 289.24}, {"member": "dried amorphous SiO₂, with strained, exposed Si and 1.4 free OH per nm²", "note": "1s of C in SiMe3(NHSiMe3), bonded to 3 H and Si; the mean of 1 at 289.87 and 5 at 290.58 in r²SCAN; its sort is unchecked against measurements", "r²SCAN": 290.46, "HSE06": 290.5, "PBEsol": 290.46}], "agreement": {"margin": 0.1, "all methods": {"on_each_member's_sign": {"agree": 2, "disagree": 0}, "on_each_pair's_order": {"agree": 1, "disagree": 0}}, "HSE06 against r²SCAN": {"on_each_member's_sign": {"agree": 2, "disagree": 0}, "on_each_pair's_order": {"agree": 1, "disagree": 0}, "mean_difference": 0.025, "mean_absolute_difference_as_percent_of_the_mean_size": 0.0, "mean_absolute_difference_in_changes_between_members_as_percent_of_their_mean_size": 2.5}, "PBEsol against r²SCAN": {"on_each_member's_sign": {"agree": 2, "disagree": 0}, "on_each_pair's_order": {"agree": 1, "disagree": 0}, "mean_difference": -0.005, "mean_absolute_difference_as_percent_of_the_mean_size": 0.0, "mean_absolute_difference_in_changes_between_members_as_percent_of_their_mean_size": 0.8}}}, {"quantity": "shift from free SiMe3(NHSiMe3)'s C bonded to 3 H and Si, in eV", "methods_and_checks": ["Plane-wave PAW DFT in VASP 6.6.1, as the difference of total energies with and without a core hole, corrected on a surface for the hole's periodic images. Each functional takes the same structure, which r²SCAN+rVV10 in our DFT code relaxed, mostly from a learned potential's proposal. Each element's binding energies are tied to one measured line, so the functionals' agreement on their size shows little, and it's their changes between members that test them. The runs have a frozen core, and on our test molecules r²SCAN's 2p shifts of Al, Si, P and S were on average 6 to 7% larger than all-electron PySCF's, by up to 0.6 eV, and some metals' were off by as large a share or more. A small shift whose initial- and final-state parts nearly cancel can be off by a larger one. A member with unlike atoms of an element gives the sort that its note names. Unless the quantity names an element, that atom can be of another element from one member to the next, as the one that binds comes first. Outside metals each face has its own zero, its vacuum level, so a change of binding energy between faces includes that of their potentials, and spectra wouldn't show it as it stands. Members can differ in their site and coverage, and their own records have the known errors."], "members": [{"member": "amorphous SiO₂ with 4.1 OH per nm²", "note": "1s of C in SiMe3(NHSiMe3) (which has no bond to the surface), bonded to 3 H and Si; counted from free SiMe3(NHSiMe3)'s C bonded to 3 H and Si; its sort is unchecked against measurements", "r²SCAN": -0.34, "HSE06": -0.35, "PBEsol": -0.39}, {"member": "dried amorphous SiO₂, with strained, exposed Si and 1.4 free OH per nm²", "note": "1s of C in SiMe3(NHSiMe3), bonded to 3 H and Si; the mean of 1 at 0.28 and 5 at 0.99 in r²SCAN; counted from free SiMe3(NHSiMe3)'s C bonded to 3 H and Si; its sort is unchecked against measurements", "r²SCAN": 0.88, "HSE06": 0.9, "PBEsol": 0.82}], "agreement": {"margin": 0.1, "all methods": {"on_each_member's_sign": {"agree": 2, "disagree": 0}, "on_each_pair's_order": {"agree": 1, "disagree": 0}}, "HSE06 against r²SCAN": {"on_each_member's_sign": {"agree": 2, "disagree": 0}, "on_each_pair's_order": {"agree": 1, "disagree": 0}, "mean_difference": 0.005, "mean_absolute_difference_as_percent_of_the_mean_size": 2.5, "mean_absolute_difference_in_changes_between_members_as_percent_of_their_mean_size": 2.5}, "PBEsol against r²SCAN": {"on_each_member's_sign": {"agree": 2, "disagree": 0}, "on_each_pair's_order": {"agree": 1, "disagree": 0}, "mean_difference": -0.055, "mean_absolute_difference_as_percent_of_the_mean_size": 9.0, "mean_absolute_difference_in_changes_between_members_as_percent_of_their_mean_size": 0.8}}}]}